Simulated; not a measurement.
{"formula": "AuPCl4", "space_group": "P2_1/c", "property": "Bader charges", "method": {"name": "r²SCAN+rVV10, with Bader's analysis of the density", "program": "our DFT code", "known_error": "In our tests on over 100 crystals, our DFT code's and VASP's mean charges of an element differed by 0.01 e in the median, and by about 0.3 e at most, in perchlorates, where our DFT code's match a calculation with all the electrons."}, "notes": ["Sites are numbered by element in the order of the structure's list, and are given only where an element's atoms differ by 0.05 e or more.", "A Bader charge is not an oxidation state: in a salt it's usually smaller, and in an alloy it also counts how the atoms share the space.", "Our own script averages the atoms' charges, and gives any maximum of the density on a bond between two like atoms of a non-metal or metalloid to those atoms.", "The values leave out spin–orbit coupling.", "The remaining notes are on the crystal's structure and ground state.", "In a crystal of molecules, the gap in r²SCAN+rVV10 was typically 35 to 45% narrower than by G₀W₀ in our tests.", "With spin–orbit coupling a gap in r²SCAN+rVV10 is usually too narrow, so it needn't be nearer the real one than the gap without."], "values": {"mean_charges_e": {"Au": 0.17, "P": 2.0, "Cl": -0.54}, "charges_of_unlike_sites_e": {"Cl1": -0.5, "Cl2": -0.55, "Cl3": -0.56, "Cl4": -0.55}, "mean_basin_volumes_Å3": {"Au": 26.2, "P": 9.7, "Cl": 29.9}}, "structure": {"cell": {"a": 7.231, "b": 14.439, "c": 5.997, "beta": 96.12}, "sites": [["Au", "4e", 0.0437, 0.2355, 0.0247], ["P", "4e", 0.2606, 0.1281, 0.031], ["Cl", "4e", 0.1772, 0.65, 0.9797], ["Cl", "4e", 0.1976, 0.0139, 0.8467], ["Cl", "4e", 0.3457, 0.0765, 0.3363], ["Cl", "4e", 0.4966, 0.1718, 0.9159]], "relaxed_in": "r²SCAN+rVV10", "starting_structure": "a measured one from the Crystallography Open Database"}, "ground_state": {"method": "r²SCAN+rVV10", "program": "our DFT code", "energy_above_hull_meV_per_atom": 0, "magnetic_order": "none"}, "run_times": {"this_property": ["Our DFT code, r²SCAN+rVV10 single point with Bader charges (24 atoms, 60 k-points): 32 s on 16 vCPUs (Intel Xeon)."]}}